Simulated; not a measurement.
{"formula": "Bi4Te3", "space_group": "R-3m", "property": "optical response and colour of a metal", "method": {"name": "r²SCAN+rVV10", "program": "dft", "known_error": "In our tests on 21 metals, its reflectance near 633 nm missed the measured one by 4 percentage points in the median, but by 19 to 28 in copper, TiN and AuAl₂, and in an earlier test by 38 in VN."}, "notes": ["The spectrum is that of independent particles, without local fields or spin–orbit coupling. The free electrons' damping isn't calculated, but taken as 0.1 eV. The transitions between bands are smeared by 0.1 eV, and their lifetimes, which would smooth peaks and dips, are left out.", "A reflectance is a flat surface's at normal incidence, and the colour is that of its mirror reflection in daylight. They and ε are means over polarisations. The film is free-standing and has that mean ε, and the sunlight is AM1.5G. The sphere is far smaller than the wavelength, and a value for a range is a mean over photon energy.", "Local fields would change ε most for light polarised perpendicular to its layers."], "caution": "Some of these results are doubtful; see the notes after them.", "values": {"unscreened_plasma_energy_of_free_electrons_eV": null, "polarisation_of_plasmon_and_onset": "none, as they are those of the mean ε", "lowest_plasmon_eV": null, "interband_onset_eV": null, "reflectance_percent": {"450 nm": 75, "550 nm": 73, "633 nm": 69, "650 nm": 68}, "permittivity_at_633_nm": {"ε1": 5.6, "ε2": 56}, "interband_ε2": {"0.5 eV": 30, "0.75 eV": 33, "1 eV": 35, "1.25 eV": 39, "1.5 eV": 45, "2 eV": 57, "3 eV": 13, "5 eV": 2.6}, "colour_CIELAB": {"L*": 88, "a*": -3, "b*": -2, "C*": 3}, "sunlight_absorbed_by_an_opaque_piece_percent": 34, "daylight_through_a_10_nm_film_percent": 7, "width_of_hyperbolic_range_eV": 0.0, "absorption_of_a_small_sphere_in_water_um2_per_um3": {"400 to 700 nm": 7.6, "700 to 1350 nm": 2.1}, "mean_interband_ε2_from_800_to_2500_nm": 36}, "structure": {"cell": {"a": 4.449, "c": 42.438}, "sites": [["Bi", "6c", 0, 0, 0.1472], ["Bi", "6c", 0, 0, 0.2863], ["Te", "3a", 0, 0, 0], ["Te", "6c", 0, 0, 0.4205]], "relaxed_in": "r²SCAN+rVV10", "starting_structure": "a measured one from the Crystallography Open Database"}, "ground_state": {"method": "r²SCAN+rVV10", "program": "dft", "energy_above_hull_meV_per_atom": 0, "magnetic_order": "none"}, "notes_on_the_results": {"notes": ["In this method it is a semimetal, whose few free carriers depend on how the Fermi level is smeared. Their plasma energy comes out about 0.6 eV (0.7 across c and 0.4 along c), which is too rough to count as a value, and the plasmon gets none either.", "Up to 8 eV, the mean ε₂ of the transitions between bands has local peaks of 57 at 2.0 eV and 5.6 at 7.3 eV. It is already over 1 at 0.3 eV, the lowest energy that is looked at, so no onset is given.", "At 633 nm, by axis, ε is −5.6 + 51i across c and 28 + 66i along c.", "Between 0.5 and 5 eV, a small sphere of it in water absorbs with its most prominent peak at 4.83 eV, where its cross-section for each volume is 196 μm² per μm³ and ε is −3.5 + 2.6i. The sphere's plasmon needs ε₁ near −3.5 and a small ε₂.", "From 1.87 eV to 2.11 eV, ε₁ is negative for one polarisation and positive for another, and that is the widest of several such stretches. But to count as hyperbolic it has to be larger in size than ε₂ in both, and no such range is 0.05 eV wide. Within that stretch it comes nearest at 2.03 eV, where ε is −9.8 + 49i across c and 14 + 71i along c.", "The remaining notes are on the crystal's structure and ground state.", "The ground state's bands, in r²SCAN+rVV10, touch or overlap only slightly, and that functional can close a real gap."]}, "run_times": {"this_property": ["r²SCAN+rVV10 single point with independent-particle optics (7 atoms, 128 k-points, 65 empty bands): 22 min on 4 vCPUs (Intel Xeon)."]}}